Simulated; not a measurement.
{"formula": "Hf2Ge", "space_group": "I4/mcm", "property": "core-level shift in X-ray photoemission", "of": {"line": "Hf 4f", "reference": "hafnium, in space group 194"}, "method": {"name": "r²SCAN without spin–orbit coupling, with a core electron lifted to the Fermi level on one atom in a supercell of 24 atoms, and the valence electrons relaxed (ΔSCF). Our own script subtracts the reference crystal's result", "program": "VASP 6.6.1", "known_error": "In our tests on 43 lines of metals it missed the measured shifts by 0.3 eV on average, and Pd's and Pt's in intermetallics were about 0.6 too high."}, "notes": ["A positive shift is a higher binding energy than the reference's. The initial-state part is from the level's depth in the ground state, and the screening part is positive where the hole is screened less well than in the reference. Satellites, vibrations and surfaces are left out.", "The level's depth is from the crystal's own cell, and the screening part from two runs of the supercell with the same settings, with the hole and without. There the hole's atom is a species of its own, and the others may have softer PAW files.", "The reference was calculated at its measured structure."], "caution": "The crystal's structure or ground state is in some doubt; see the notes after the results.", "values": {"binding_energy_from_the_fermi_level_eV": 14.01, "binding_energy_shift_eV": -0.19, "initial_state_part_eV": -0.28, "screening_part_eV": 0.09, "counted_from": "the Fermi level", "reference_counted_from": "the Fermi level"}, "structure": {"cell": {"a": 6.606, "c": 5.278}, "sites": [["Hf", "8h", 0.1552, 0.6552, 0], ["Ge", "4a", 0, 0, 0.25]], "relaxed_in": "r²SCAN", "starting_structure": "a calculated one from the Materials Project"}, "ground_state": {"method": "r²SCAN", "program": "our DFT code", "energy_above_hull_meV_per_atom": 0, "magnetic_order": "none"}, "notes_on_the_results": {"notes": ["The remaining notes are on the crystal's structure and ground state.", "Learned potentials relaxed some other structures of this formula and put them higher, and DFT didn't calculate them, so one may still be lower."]}, "run_times": {"this_property": ["VASP, r²SCAN ground state with its core levels, 2 runs: 29 s (2 atoms, 5,733 k-points) and 40 s (6 atoms, 768 k-points) on 16 vCPUs (AMD EPYC).", "VASP, r²SCAN ΔSCF core-level binding energy from a ground state and a core-hole run, 2 runs: 5.1 min (24 atoms, 75 k-points) and 8.0 min (36 atoms, 48 k-points) on 16 vCPUs.", "Together these used 3.8 vCPU-hours.", "Its runs, timed or not, include those on its reference."]}}